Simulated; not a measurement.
{"formula": "Li2CeO3", "space_group": "Cmmm", "property": "relaxed structure and formation energy", "method": {"name": "r²SCAN", "program": "dft", "known_error": "On oxides and halides in our tests, it missed measured formation enthalpies by 0.07 eV per atom and volumes by 1% on average."}, "notes": ["A learned potential took the relaxation's first steps, and DFT finished it. No distortion of lower symmetry was looked for, except any that an order of spins or orbitals brings, so the crystal may be unstable against one.", "The hull is built from a list of measured and predicted phases of these elements, in the same method. Most of those were relaxed by a learned potential and then loosely by DFT, which in a few left the potential's cell as it was.", "A label such as O1 counts that element's sites, in the structure's order.", "The formation energy is relative to bcc Li, fcc Ce and O₂ molecules.", "The relaxed crystal is itself among the listed phases, one from the Materials Project.", "The gap in r²SCAN is typically 20 to 30% too narrow, by our tests."], "values": {"formation_energy_eV_per_atom": -2.814, "energy_above_hull_meV_per_atom": 35, "cohesive_energy_eV_per_atom": 5.42, "band_gap_eV": 2.65, "gap_is_direct": false, "least_direct_gap_eV": 2.73, "density_g_per_cm3": 4.45, "volume_Å3_per_atom": 12.57, "magnetic_order": "none", "dimensions_of_bonding": 3, "is_polar": false, "nearest_neighbours_Å": {"Li–O": 1.89, "Ce–O": 2.24}, "neighbours": {"Li": "5 O (1 at 1.89, 2 at 2.24 and 2 at 2.31 Å) [LiO₅ trigonal bipyramid]", "Ce": "6 O at 2.24 Å [CeO₆ octahedron, angles 76 to 104°]", "O1": "2 Ce at 2.24 Å and 4 Li at 2.31 Å", "O2": "3 Li (1 at 1.89 and 2 at 2.24 Å) and 2 Ce at 2.24 Å"}, "shortest_distances_of_other_pairs_Å": {"Li–Li": 2.87, "Li–Ce": 3.22, "Ce–Ce": 3.54}, "lowest_mixture_of_other_formulas": [{"formula": "CeO2", "space_group": "Fm-3m", "share_of_atoms": 0.5, "formation_energy_eV_per_atom": -3.718, "structure_is_from": "the Materials Project"}, {"formula": "Li2O", "space_group": "Fm-3m", "share_of_atoms": 0.5, "formation_energy_eV_per_atom": -1.982, "structure_is_from": "the Materials Project"}], "energy_above_that_mixture_meV_per_atom": 35}, "structure": {"cell": {"a": 4.483, "b": 9.512, "c": 3.537}, "sites": [["Li", "4i", 0, 0.1558, 0], ["Ce", "2c", 0.5, 0, 0.5], ["O", "2d", 0, 0, 0.5], ["O", "4i", 0, 0.3549, 0]], "relaxed_in": "r²SCAN", "before_relaxation": {"source": "a calculated one from the Materials Project", "space_group": "Cmmm", "cell": {"a": 4.483, "b": 9.486, "c": 3.53}, "sites": [["Li", "4i", 0, 0.155, 0], ["Ce", "2c", 0.5, 0, 0.5], ["O", "2d", 0, 0, 0.5], ["O", "4i", 0, 0.3546, 0]]}}, "notes_on_the_results": {"notes": ["Through its 5 O, Li shares edges with 3 Li and 4 Ce, and corners with 6 Li (Li–O–Li 100 to 180°) and 2 Ce. Through its 6 O, Ce shares edges with 8 Li and 2 Ce, and corners with 4 Li and 2 Ce (Ce–O–Ce 180°).", "Learned potentials relaxed some other structures of this formula and put them higher, and DFT didn't calculate them, so one may still be lower. The nearest are in space groups C2/c and C2/m, and are estimated to lie about 50 and 95 meV per atom higher.", "No moments survive from a start with parallel spins.", "The band gap is indirect, from Γ to a point near k = (0.59, 0, 0). The least direct gap lies at Γ. Here k is in the reciprocal axes of the conventional cell."]}, "run_times": {"relaxation_and_ground_state": ["r²SCAN single point, 2 runs (6 atoms): 12 s (480 k-points) and 17 s (120 k-points, spin-polarised) on 4 vCPUs (Intel Xeon).", "r²SCAN relaxation (6 atoms, 120 k-points, 7 steps): 20 s on 4 vCPUs (Intel Xeon).", "r²SCAN single point with band energies, 2 runs (6 atoms, 120 k-points): 5 s (bands at 137 k-points) and 5 s (bands at 11 k-points) on 4 vCPUs (Intel Xeon).", "Together these used 3.9 vCPU-minutes."]}}